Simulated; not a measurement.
{"formula": "Sc6Ag5", "space_group": "Immm", "property": "electric field gradients and quadrupole couplings", "method": {"name": "r²SCAN", "program": "dft", "known_error": "In our tests on 74 crystals, 83 quadrupole couplings of various elements lay typically 10% from the measured ones, and within 25% four times in five, though small ones can be far off."}, "notes": ["The gradients are for atoms at rest. Vzz is the tensor's principal value of largest size. A coupling is the size of eQVzz/h, for the isotope's tabulated quadrupole moment Q (Stone, IAEA, INDC(NDS)-0833, 2021). A site's number counts its element's sites in the structure's order."], "caution": "Some of these results are doubtful; see the notes after them.", "values": {"sites": {"Sc1": {"Vzz_1e21_V_per_m2": -1.93, "asymmetry": 0.69, "Vzz_axis": "along c", "isotope": "45Sc", "quadrupole_coupling_size_MHz": 10.3, "highest_NQR_line_MHz": 2.09}, "Sc2": {"Vzz_1e21_V_per_m2": 1.96, "asymmetry": 0.34, "Vzz_axis": "towards a neighbouring Ag", "isotope": "45Sc", "quadrupole_coupling_size_MHz": 10.4, "highest_NQR_line_MHz": 2.21}, "Ag1": {"Vzz_1e21_V_per_m2": -7.16, "asymmetry": 0.69}, "Ag2": {"Vzz_1e21_V_per_m2": 2.22, "asymmetry": 0.16}, "Ag3": {"Vzz_1e21_V_per_m2": -2.59, "asymmetry": 0.91}}}, "structure": {"cell": {"a": 4.749, "b": 6.838, "c": 14.247}, "sites": [["Sc", "4g", 0, 0.2576, 0], ["Sc", "8l", 0, 0.2442, 0.3397], ["Ag", "2b", 0, 0.5, 0.5], ["Ag", "4i", 0, 0, 0.1716], ["Ag", "4j", 0.5, 0, 0.324]], "relaxed_in": "r²SCAN", "starting_structure": "a calculated one from the Alexandria database"}, "ground_state": {"method": "r²SCAN", "program": "dft", "energy_above_hull_meV_per_atom": 85, "magnetic_order": "none"}, "notes_on_the_results": {"notes": ["At Ag1, Ag2 and Ag3, a coarser mesh of k-points may change the gradient by up to a quarter, or by 0.04 × 10²¹ V/m² where it is small.", "Where the asymmetry is near 1, Vzz's sign and axis say little."]}, "run_times": {"this_property": ["r²SCAN single point with electric field gradients, 2 runs (11 atoms): 12 s (432 k-points) and 29 s (960 k-points) on 16 vCPUs (Intel Xeon)."]}}